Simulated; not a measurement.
{"formula": "YIr2Al2", "space_group": "I4/mmm", "property": "relaxed structure and formation energy", "method": {"name": "r²SCAN", "program": "our DFT code", "known_error": "On alloys and other crystals with few anions or none in our tests, it missed measured formation enthalpies by 0.05 eV per atom and volumes by 1.5% on average. Its competing phases and elements may have used any of our builds. Put on one zero, their energies agreed within 0.13 meV per atom in nine of ten, but about one magnetic run in fifty ended in another state."}, "notes": ["A learned potential took the relaxation's first steps, and DFT finished it. No distortion of lower symmetry was looked for, except any that an order of spins or orbitals brings, so the crystal may be unstable against one.", "The values with spin–orbit coupling rest on a further run, with no atom moved. All the others leave it out. In our tests on six compounds, our DFT code and VASP differed by 0.01 eV per atom on average in the coupling's effect on the formation energy.", "The hull is built from a list of measured and predicted phases of these elements, in the same method. Most of those were relaxed by a learned potential and then loosely by DFT, which in a few left the potential's cell as it was.", "In our tests the cohesive energies of 22 transition metals missed by 0.4 eV per atom on average, and a compound carries its elements' errors in proportion.", "The states at the Fermi level are averaged over about 0.1 eV.", "The formation energy is relative to hcp Y (ferromagnetic in r²SCAN, unlike the real metal; the moments lower that metal by about 40 meV per Y atom), fcc Ir and fcc Al.", "Our list of phases has no other structure of this formula, so none was compared."], "structure": {"cell": {"a": 3.935, "c": 11.511}, "sites": [["Y", "2a", 0, 0, 0], ["Ir", "4e", 0, 0, 0.3856], ["Al", "4d", 0, 0.5, 0.25]], "relaxed_in": "r²SCAN", "before_relaxation": {"source": "a calculated one from the Open Quantum Materials Database", "space_group": "I4/mmm", "cell": {"a": 3.971, "c": 11.559}, "sites": [["Y", "2a", 0, 0, 0], ["Ir", "4e", 0, 0, 0.3855], ["Al", "4d", 0, 0.5, 0.25]]}}, "values": {"formation_energy_eV_per_atom": -0.951, "energy_above_hull_meV_per_atom": 72, "cohesive_energy_eV_per_atom": 6.06, "band_gap_eV": 0.0, "states_at_fermi_level_per_eV_per_atom": 0.47, "unenhanced_sommerfeld_coefficient_mJ_per_K2_per_mol_of_atoms": 1.11, "density_g_per_cm3": 9.82, "volume_Å3_per_atom": 17.83, "magnetic_order": "none", "formation_energy_with_spin_orbit_eV_per_atom": -0.938, "band_gap_with_spin_orbit_eV": 0.0, "states_at_fermi_level_with_spin_orbit_per_eV_per_atom": 0.48, "dimensions_of_bonding": 3, "is_polar": false, "nearest_neighbours_Å": {"Ir–Al": 2.51, "Y–Ir": 3.08}, "neighbours": {"Y": "8 Ir at 3.08 Å and 8 Al at 3.49 Å", "Ir": "4 Al at 2.51 Å, 1 Ir at 2.63 Å and 4 Y at 3.08 Å", "Al": "4 Ir at 2.51 Å, 4 Al at 2.78 Å and 4 Y at 3.49 Å"}, "shortest_distances_of_other_pairs_Å": {"Y–Y": 3.94}, "lowest_mixture_of_other_formulas": [{"formula": "YIrAl", "space_group": "Pnma", "share_of_atoms": 0.6, "formation_energy_eV_per_atom": -1.014, "structure_is_by_analogy": true}, {"formula": "IrAl", "space_group": "Pm-3m", "share_of_atoms": 0.4, "formation_energy_eV_per_atom": -1.037, "structure_is_from": "the Materials Project"}], "energy_above_that_mixture_meV_per_atom": 72}, "notes_on_the_results": {"notes": ["No lower state came from starting with parallel spins."]}, "run_times": {"relaxation_and_ground_state": ["The learned potential PET-MAD, first guess at the structure, which DFT may not use (5 atoms): 13 s on 4 vCPUs (AMD EPYC).", "Our DFT code, r²SCAN single point, 5 runs (5 atoms): from 7 s (100 k-points, spin-polarised) to 11 s (972 k-points) on 4 vCPUs (Intel Xeon), summing to 45 s.", "Our DFT code, r²SCAN relaxation, 2 runs (5 atoms): 12 s (400 k-points, 8 steps) and 26 s (972 k-points, 5 steps) on 4 vCPUs (Intel Xeon).", "Our DFT code, r²SCAN single point with band energies (5 atoms, 512 k-points, bands at 210 k-points): 13 s on 4 vCPUs (Intel Xeon).", "Our DFT code, r²SCAN single point with density of states (5 atoms, 243 k-points, 1,944-point k-mesh for the density of states): 14 s on 4 vCPUs (Intel Xeon).", "Our DFT code, r²SCAN+SOC single point with density of states (5 atoms, 243 k-points, 1,944-point k-mesh for the density of states): 11 s on 16 vCPUs (Intel Xeon).", "Together these used 11 vCPU-minutes."]}}